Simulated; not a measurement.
{"formula": "Ag2V3TeS6", "space_group": "Pm", "property": "a calculation that gave no result", "of": {"calculation": "a slab", "settings": {"faces": 3, "most_electrons": 2100, "hybrid_electrons": 1200, "states": true, "thickness": 12, "hybrid": false}, "face": "(0 1 0)"}, "method": {"name": "a slab, for the crystal as relaxed in r²SCAN", "program": "dft"}, "notes": ["The remaining notes are on the crystal's structure and ground state.", "The crystal's structure is within 0.1 Å of space group Amm2."], "caution": "The crystal's structure or ground state is in some doubt; see the notes after the results.", "structure": {"cell": {"a": 5.583, "b": 8.03, "c": 5.586, "beta": 119.97}, "sites": [["Ag", "1a", 0, 0, 0], ["Ag", "1a", 0.3302, 0, 0.6595], ["V", "1b", 0.0125, 0.5, 0.3503], ["V", "1b", 0.3318, 0.5, 0.0039], ["V", "1b", 0.677, 0.5, 0.6962], ["Te", "1a", 0.6735, 0, 0.351], ["S", "2c", 0.0071, 0.3175, 0.0165], ["S", "2c", 0.3413, 0.317, 0.6826], ["S", "2c", 0.6728, 0.3282, 0.3515]], "relaxed_in": "r²SCAN", "starting_structure": "a measured one from the Crystallography Open Database"}, "ground_state": {"method": "r²SCAN", "program": "dft", "energy_above_hull_meV_per_atom": 0, "magnetic_order": "antiferromagnetic"}, "notes_on_the_results": {"notes": ["The slab of (0 1 0) gave no values. A run needed more time or memory than it was given.", "The remaining notes are on the crystal's structure and ground state.", "The crystal's relaxation began in space group P-62m with 12 atoms in the primitive cell, and didn't keep that symmetry.", "DFT often gives a metal weak moments that the real one lacks, so this one's may not be real.", "Against the structure on which the magnetic orders were first compared, the lowest one's relaxation strains the crystal by up to 1.1% and shifts atoms by up to 0.10 Å.", "The ground state's bands, in r²SCAN, touch or overlap only slightly, and that functional can close a real gap."]}, "run_times": {"this_calculation": ["The learned potential PET-OMat, first guess at the structure, which DFT may not use (24 atoms): 8 s on 4 vCPUs (Intel Xeon).", "The learned potential PET-OMat, screening and relaxations of candidate slabs, 3 runs (at most 96 atoms): from 64 s (1 face) to 6.3 min (16 faces) on 16 vCPUs, summing to 8.8 min.", "r²SCAN relaxation in a fixed cell, with its SCF unconverged, 2 runs (96 atoms, 16 k-points, spin-polarised, cell with vacuum): 88 min and 4.2 h (2 steps) on 32 vCPUs (AMD EPYC).", "r²SCAN relaxation in a fixed cell, with its SCF unconverged, 4 runs (72 atoms, 20 k-points, spin-polarised, cell with vacuum): 61 min to 2.1 h each on 16 vCPUs (AMD EPYC), summing to 6.3 h.", "r²SCAN relaxation in a fixed cell, out of memory, 3 runs (spin-polarised, cell with vacuum): from 4 s (72 atoms, 20 k-points) to 6 s (96 atoms, 16 k-points) on 32 vCPUs (AMD EPYC), summing to 15 s.", "r²SCAN relaxation in a fixed cell (72 atoms, 20 k-points, spin-polarised, cell with vacuum, 7 steps): 2.4 h on 16 vCPUs (AMD EPYC).", "r²SCAN single point, 2 runs (spin-polarised): 2.9 min (24 atoms, 490 k-points) and 8.7 min (72 atoms, 35 k-points, cell with vacuum) on 16 vCPUs (AMD EPYC).", "Together these used 328 vCPU-hours."]}}